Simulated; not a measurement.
{"formula": "KZnSb", "space_group": "P6_3/mmc", "property": "infrared spectrum", "method": {"name": "r²SCAN+rVV10, from the harmonic vibrations at Γ and the Born charges, with the response to a field in r²SCAN", "program": "dft", "known_error": "In our tests of r²SCAN on 200 measured infrared and Raman lines of 41 crystals, half of the frequencies were within 1.6% and nine in ten within 7%, soft ones worst, but no intensity was compared with a measurement."}, "notes": ["By symmetry, the optical modes are 2E2g, seen in Raman spectra alone; 2A2u + 2E1u, seen in infrared spectra alone; and 2B1g + B2u + E2u, seen in neither.", "Only a few kinds of bond are examined in naming a mode's motion, so it may also stretch others.", "The lines are at their harmonic, transverse frequencies. Stability away from Γ wasn't calculated. Intensities are areas, averaged over directions and for a mole of the formula as it's written. A relative one has the largest as 100, and is null where symmetry forbids the line. Brackets give the direction of the field that is absorbed. Only the main shares of the kinetic energy are given.", "The values leave out spin–orbit coupling.", "The remaining notes are on the crystal's structure and ground state.", "Without spin–orbit coupling, a narrow gap in r²SCAN+rVV10 of a compound of Sb, Te, Hg or Tl can be too wide as well as too narrow.", "With spin–orbit coupling a gap in r²SCAN+rVV10 is usually too narrow, so it needn't be nearer the real one than the gap without."], "values": {"infrared_active_lines": 4, "strongest_line_cm-1": 212, "its_intensity_km_per_mol": 310, "total_intensity_km_per_mol": 416, "highest_polar_longitudinal_frequency_cm-1": 229, "lines": [{"frequency_cm-1": 42, "symmetry": "E2g", "relative_intensity": null, "raman_active": true, "kinetic_energy": "Sb 64%, Zn 36%"}, {"frequency_cm-1": 59, "symmetry": "B1g", "relative_intensity": null, "raman_active": false, "kinetic_energy": "Zn 57%, Sb 43%"}, {"frequency_cm-1": 72, "symmetry": "A2u (∥ c)", "relative_intensity": 2, "raman_active": false, "kinetic_energy": "Zn 64%, Sb 36%"}, {"frequency_cm-1": 78, "symmetry": "B1g", "relative_intensity": null, "raman_active": false, "kinetic_energy": "Sb 57%, Zn 43%"}, {"frequency_cm-1": 90, "symmetry": "E2u", "relative_intensity": null, "raman_active": false, "kinetic_energy": "K 100%"}, {"frequency_cm-1": 97, "symmetry": "E1u (⊥ c)", "relative_intensity": 16, "raman_active": false, "kinetic_energy": "K 83%"}, {"frequency_cm-1": 129, "symmetry": "A2u (∥ c)", "relative_intensity": 17, "raman_active": false, "kinetic_energy": "K 83%"}, {"frequency_cm-1": 146, "symmetry": "B2u", "relative_intensity": null, "raman_active": false, "kinetic_energy": "K 100%"}, {"frequency_cm-1": 212, "symmetry": "E1u (⊥ c)", "relative_intensity": 100, "raman_active": false, "kinetic_energy": "Zn 64%, Sb 36%", "motion": "stretches Zn–Sb"}, {"frequency_cm-1": 212, "symmetry": "E2g", "relative_intensity": null, "raman_active": true, "kinetic_energy": "Zn 64%, Sb 36%", "motion": "stretches Zn–Sb"}]}, "structure": {"cell": {"a": 4.507, "c": 10.37}, "sites": [["K", "2a", 0, 0, 0], ["Zn", "2c", "1/3", "2/3", 0.25], ["Sb", "2d", "1/3", "2/3", 0.75]], "relaxed_in": "r²SCAN+rVV10", "starting_structure": "a measured one from the Crystallography Open Database"}, "ground_state": {"method": "r²SCAN+rVV10", "program": "dft", "energy_above_hull_meV_per_atom": 0, "magnetic_order": "none"}, "notes_on_the_results": {"notes": ["The Born charges, as means over directions and each element's atoms, are 1.06 for K, 1.50 for Zn and −2.56 for Sb. A line's dipole needn't follow from the mean Born charges, since their principal values run from −0.02 to 2.26 for Zn and from −3.19 to −1.31 for Sb."]}, "run_times": {"this_property": ["r²SCAN+rVV10 finite-difference Γ-point phonons with their ground state (6 atoms, 147 k-points): 26 s on 16 vCPUs (AMD EPYC).", "r²SCAN DFPT permittivity and Born charges with their ground state (6 atoms, 147 k-points, 605-point k-mesh for the density and further k-points of its own for the field's response): 2.3 min on 4 vCPUs (AMD EPYC).", "Together these used 16 vCPU-minutes."]}}